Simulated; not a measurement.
{"title": "CH₃* + H* → CH₄(g), at two bonded surface atoms (Ga–CH₃ and P–H) on GaP(110)", "sort": "recombinative desorption", "process": "epitaxy on GaP from the vapour, or its doping, pretreatment or contamination", "equation": "CH₃* + H* → CH₄(g)", "surface": "GaP(110): unreconstructed, and the face of cleavage rather than the usual one of growth. It is clean but for the reacting site. The site is two bonded surface atoms (Ga and P), of which the first bears CH₃ and the second H. In the equation, * marks a group on the surface.", "series": [{"series": "recombinative desorption, as the crystal changes (reaction: CH₃* + H* → CH₄(g); face: (110); cover of the other sites: none; site: two bonded surface atoms)", "what_changes": "the crystal", "here": "GaP, at two bonded surface atoms (Ga–CH₃ and P–H)"}, {"series": "recombinative desorption, as the face changes (reaction: CH₃* + H* → CH₄(g); crystal: GaP; cover of the other sites: none)", "what_changes": "the face", "here": "(110), at two bonded surface atoms (Ga–CH₃ and P–H)"}, {"series": "recombinative desorption, as the reaction changes (crystal: GaP; face: (110); cover of the other sites: none; site: two bonded surface atoms)", "what_changes": "the reaction", "here": "CH₃* + H* → CH₄(g), at two bonded surface atoms (Ga–CH₃ and P–H)"}, {"series": "recombinative desorption, as the site changes (reaction: CH₃* + H* → CH₄(g); crystal: GaP; face: (110); cover of the other sites: none)", "what_changes": "the site", "here": "at two bonded surface atoms (Ga–CH₃ and P–H)"}], "method": {"slab": "The slab has 5 atomic layers, and was built at the bulk's r²SCAN+rVV10 lattice constants. Its lowest layer is held, as is the underside's ending of H. The top's reconstruction and cover were chosen, and weren't tested against others. For this record DFT relaxed all but the 24 held atoms of the slab's 77 (Ga₃₀P₃₀CH₁₆), in a periodic cell of 11.53 by 10.87 Å at 90° (1.25 nm²) that is 25 Å high. Any DFT that went into making the slab beforehand, as for its lattice constants, was done in our DFT code, another plane-wave PAW code.", "dft": "Plane-wave PAW DFT in VASP 6.6.1, with a cutoff of 500 eV, a 2×2 mesh of k-points shifted from Γ by 0.5 and 0.5 of a step, Gaussian smearing of 0.02 eV and a dipole correction. Each gas is one molecule in a box, at the same cutoff. The PAW datasets are VASP's C_GW_new, Ga_d, H_GW and P_h, whose projectors are applied in real space on slabs. Structures were converged on r²SCAN+rVV10's own forces, to 0.03 eV/Å unless a doubt says otherwise, by our optimiser, in which a learned potential only chooses the next point. Each energy is then a single point from a fresh start, with its total moment held at a whole number. Where a closed shell on a slab had orbitals that polarise easily, or a narrow gap, a start with opposed moments was tried too, and a triplet if that won, if the gap was narrow or, in r²SCAN+rVV10, if one atom had filled and empty levels close together. A molecule with a small gap was tried at other total moments. Other methods began from r²SCAN+rVV10's moments, and on a slab kept an open shell's total. The lowest state is given, and that search can miss a lower one. The values in HSE06-D3(BJ), rev-vdW-DF2 and RPBE are such single points on r²SCAN+rVV10's structures, and not those methods' own minima or saddles. RPBE has no dispersion term, so can put a state that dispersion binds, as it does a large adsorbed molecule, far too high. Short launches in RPBE start each run, seed its spins, and print the charges of r²SCAN+rVV10's orbitals, which they then hold still. Their energies and forces, of which VASP can warn, aren't used.", "search": "Paths were searched with the potential PET-MAD (PET-MAD-S 1.6, learned from r²SCAN without spin), with D3(BJ) added. From 1 choice of reacting atoms it relaxed 95 poses with the bonds half made, tried to climb from 1 of them to saddles, and drove the bonds from 10 other starts, and found 9 paths, repeats included. 2 of the lowest paths were then tried in DFT. The record gives one that runs downhill from the gas if there is one, and otherwise the lowest, preferring those without side reactions. Each saddle has a negative curvature in DFT, and was followed down on both sides. A lower path, or another reaction altogether, may exist.", "zero_point_terms": "They are harmonic, from the vibrations of 11 atoms at and around the reacting bonds, with all the others held. Each is for r²SCAN+rVV10's own states, and needn't suit a method whose value is between others. DFT's are from central differences of 0.03 Å, which soften the turning of an X–H, so that a free H₂'s or HF's reads up to about 200i cm⁻¹. "}, "known_errors": ["This sort of step missed our check against measurements. Against 6 measured barriers to the desorption of H₂ from Si, Ge and diamond, and of HCl and HBr from Ge, with zero-point terms added and the lowest of our mechanisms for each, r²SCAN+rVV10 was off by 0.33 eV on average (15% of their mean size), and too high in 4. On the same structures the error was 0.34 eV (15%) in HSE06-D3(BJ), 0.43 eV (19%) in rev-vdW-DF2, 0.49 eV (21%) in RPBE. Of 8 differences over 0.3 eV between those cases, r²SCAN+rVV10 had the right sign in 8, and was off by 0.63 eV (39%) on average. Most of the references rest on desorption peaks with an assumed prefactor, and are uncertain by about 15%. The largest misses, on diamond, are each for one mechanism. These checks, and any counts of repeated searches, are from calculations in our DFT code, another code. On our DFT code's structures for 81 cases, VASP's barriers and energies differed from that code's by a mean 0.016 eV in r²SCAN+rVV10 (1.4% of their mean size), by 0.009 eV or less in HSE06-D3(BJ) and RPBE (under 1%), and by 0.031 eV in rev-vdW-DF2 (3%). In the 38 quickest of 64 cases that were repeated whole, r²SCAN+rVV10's values differed by a median 0.013 eV (1%). But three of those searches ended with another path or site, and had values up to fourfold, or 1.5 eV, apart.", "In 94 random steps of this kind, a second search with two to four times the tries found a path more than 0.1 eV lower, or one with no barrier, in 6, where barriers averaged 1.0 eV. Six slower ones hadn't ended, and neither search can find a mechanism that wasn't among its routes.", "In our DFT code, a finer k-mesh moved barriers and reaction energies by under 0.01 eV on average (under 1%), and by 0.17 eV at most.", "Energies are electronic ones, extrapolated to no smearing, with no zero-point, thermal or entropy terms and no spin–orbit coupling. They hold for this slab and coverage, and the slab's size wasn't varied for this case."], "doubts": ["Some of these results are doubtful; see the notes after them."], "reacting_bonds": {"site_and_mechanism": "the two groups join and leave", "bonds_to_form": ["C74–H73"], "bonds_to_break": ["Ga5–C74", "P2–H73"]}, "outcome": "One saddle was found on the path.", "values": [{"quantity": "barrier", "definition": "The energy of the saddle less that of the surface before the step. The path itself starts 0.70 eV above the latter, and no barrier between those two was calculated.", "eV": {"r²SCAN+rVV10": 1.8, "HSE06-D3(BJ)": 1.89, "rev-vdW-DF2": 1.73, "RPBE": 1.75}, "agreement": "The slab's 3 methods with dispersion span 0.16 eV, or 9% of r²SCAN+rVV10's value.", "zero_point_term_to_add_eV": {"r²SCAN+rVV10": -0.08}}, {"quantity": "reverse barrier", "definition": "The energy of the saddle less that of the path's end.", "eV": {"r²SCAN+rVV10": 1.82, "HSE06-D3(BJ)": 1.88, "rev-vdW-DF2": 1.81, "RPBE": 1.98}, "agreement": "The slab's 3 methods with dispersion span 0.07 eV, or 4% of r²SCAN+rVV10's value.", "zero_point_term_to_add_eV": {"r²SCAN+rVV10": -0.12}}, {"quantity": "reaction energy", "definition": "The energy of the products apart less that of the surface before the step. It's negative where the step releases energy. The surface after is the lowest of 2 relaxed forms.", "eV": {"r²SCAN+rVV10": 0.17, "HSE06-D3(BJ)": 0.24, "rev-vdW-DF2": 0.08, "RPBE": -0.38}, "agreement": "The slab's 3 methods with dispersion agree on the sign, and span 0.16 eV, or 94% of r²SCAN+rVV10's value. RPBE, without dispersion, has the opposite sign to r²SCAN+rVV10.", "zero_point_term_to_add_eV": {"r²SCAN+rVV10": 0.02}}, {"quantity": "reaction energy before anything leaves", "definition": "The energy of the path's end less that of the surface before the step.", "eV": {"r²SCAN+rVV10": -0.02, "HSE06-D3(BJ)": 0.01, "rev-vdW-DF2": -0.08, "RPBE": -0.23}, "agreement": "The slab's 3 methods with dispersion lie on both sides of zero, and span 0.09 eV.", "zero_point_term_to_add_eV": {"r²SCAN+rVV10": 0.04}}, {"quantity": "desorption energy of what leaves", "definition": "The energy of the products apart less that of the path's end. It includes the surface's relaxation afterwards, and no barrier to it was searched for.", "eV": {"r²SCAN+rVV10": 0.19, "HSE06-D3(BJ)": 0.23, "rev-vdW-DF2": 0.16, "RPBE": -0.15}, "agreement": "The slab's 3 methods with dispersion agree on the sign, and span 0.07 eV, or 37% of r²SCAN+rVV10's value. RPBE, without dispersion, has the opposite sign to r²SCAN+rVV10.", "zero_point_term_to_add_eV": {"r²SCAN+rVV10": -0.01}}], "rate_constants": {"about": "log₁₀ of rates in s⁻¹ over one saddle at one site, by harmonic transition-state theory. Each takes its method's energies, and r²SCAN+rVV10's quantum vibrations of the atoms that the zero-point terms cover, with those under 50 cm⁻¹ raised to that. The spread is that of the methods with dispersion. It isn't the whole error, since tunnelling, other paths, anharmonic motion and the other atoms' entropy are left out. None is given where a barrier is too low for the theory, or from a molecule that the method binds by under 3kT. They haven't been checked against measurements, and aren't rates of growth or etching.", "tables": [{"of": "From the surface before the step over the saddle.", "rates": [{"celsius": 400, "log10_per_second": {"r²SCAN+rVV10": -0.3, "HSE06-D3(BJ)": -1.0, "rev-vdW-DF2": 0.2, "RPBE": 0.0}, "spread_in_decades": 1.2}, {"celsius": 550, "log10_per_second": {"r²SCAN+rVV10": 2.1, "HSE06-D3(BJ)": 1.5, "rev-vdW-DF2": 2.5, "RPBE": 2.3}, "spread_in_decades": 1.0}, {"celsius": 700, "log10_per_second": {"r²SCAN+rVV10": 3.7, "HSE06-D3(BJ)": 3.2, "rev-vdW-DF2": 4.0, "RPBE": 3.9}, "spread_in_decades": 0.8}]}, {"of": "Backwards from the path's end over the saddle. The molecule can desorb instead, so this doesn't rank gases by how readily they react.", "rates": [{"celsius": 400, "log10_per_second": {"r²SCAN+rVV10": -2.4, "HSE06-D3(BJ)": -2.8, "rev-vdW-DF2": null, "RPBE": null}}]}]}, "notes": ["HSE06-D3(BJ)'s exact exchange is on VASP's coarser grid (PRECFOCK = Fast). "], "states": {"about": "All of these are r²SCAN+rVV10's, unless a key names another method. An atom's number is its place in the cell, and a bonded neighbour is any atom within about 1.3 times the sum of the covalent radii, which at a saddle can be a mere contact. Energies count from the surface before the step, with any arriving gas far away. An imaginary wavenumber is from DFT's curvature along a direction that the optimiser's model gave, so its size is roughly a lower limit. Stiff vibrations are the harmonic ones above 1300 cm⁻¹, of the atoms around the reacting bonds alone. A slab's gap and edges are those of the whole thin slab at its k-points, surface states and underside included, so they aren't the material's own. Those points omit Γ, so they can overstate even the slab's gap, and serve only to compare states. Where a molecule has no bound empty level, its LUMO is a state of its box. The dipole is the whole cell's, and is positive where its positive end is on top. Bader's charges are from VASP's smooth valence density, in basins that critic2 found, and in tests lay up to 0.23 e from those of our DFT code (about 6% of Si's, and 10% of H's). ", "in_order": [{"state": "the surface before the step", "is": "a minimum", "energy_eV": 0.0, "lengths_Å": {"C74–H73": 3.9, "Ga5–C74": 1.97, "P2–H73": 1.42}, "stiff_vibrations_per_cm": [1434, 1438, 2389, 3017, 3111, 3121], "bonded_neighbours_Å": {"P2": "H73 1.42, Ga4 2.33, Ga14 2.37, Ga5 2.46", "Ga5": "C74 1.97, P3 2.36, P17 2.39, P2 2.46", "H73": "P2 1.42", "C74": "H75 1.09, H77 1.09, H76 1.09, Ga5 1.97"}, "bader_charges_e": {"P2": -0.15, "Ga5": 0.99, "H73": -0.42, "C74": -0.37}, "gap_eV": {"r²SCAN+rVV10": 1.9, "HSE06-D3(BJ)": 2.38}, "band_edges_from_the_vacuum_eV": {"r²SCAN+rVV10": {"highest_filled": -5.62, "lowest_empty": -3.71}, "HSE06-D3(BJ)": {"highest_filled": -5.88, "lowest_empty": -3.49}}, "dipole_e_Å": -0.14}, {"state": "the path's start", "is": "a minimum", "energy_eV": 0.7, "lengths_Å": {"C74–H73": 3.28, "Ga5–C74": 1.95, "P2–H73": 1.44}}, {"state": "the saddle", "is": "a saddle", "energy_eV": 1.8, "lengths_Å": {"C74–H73": 1.58, "Ga5–C74": 2.12, "P2–H73": 1.71}, "angles_deg": {"Ga5–C74–H73": 53, "P2–H73–C74": 172}, "imaginary_wavenumber_per_cm": 1146, "stiff_vibrations_per_cm": [1413, 1428, 1503, 2983, 3078, 3139], "bonded_neighbours_Å": {"P2": "H73 1.71, Ga4 2.31, Ga14 2.37, Ga5 2.64", "Ga5": "H73 1.72, C74 2.12, P3 2.30, P17 2.31, P2 2.64", "H73": "P2 1.71, Ga5 1.72", "C74": "H76 1.09, H75 1.09, H77 1.10, Ga5 2.12"}, "bader_charges_e": {"P2": -0.72, "Ga5": 0.95, "H73": 0.06, "C74": -0.42}, "gap_eV": {"r²SCAN+rVV10": 1.93, "HSE06-D3(BJ)": 2.4}, "dipole_e_Å": -0.13}, {"state": "the path's end", "is": "a minimum", "energy_eV": -0.02, "lengths_Å": {"C74–H73": 1.09, "Ga5–C74": 3.16, "P2–H73": 3.13}, "stiff_vibrations_per_cm": [1307, 1322, 1535, 1539, 2997, 3100, 3127, 3147], "bonded_neighbours_Å": {"P2": "Ga4 2.31, Ga5 2.32, Ga14 2.37", "Ga5": "P3 2.32, P2 2.32, P17 2.32", "H73": "C74 1.09", "C74": "H76 1.09, H75 1.09, H73 1.09, H77 1.09"}, "bader_charges_e": {"P2": -0.77, "Ga5": 0.82, "H73": -0.02, "C74": 0.02}, "gap_eV": {"r²SCAN+rVV10": 1.89, "HSE06-D3(BJ)": 2.35}, "dipole_e_Å": -0.15}, {"state": "the surface after the step", "is": "a minimum", "bonded_neighbours_Å": {"P2": "Ga4 2.31, Ga5 2.31, Ga14 2.37", "Ga5": "P2 2.31, P3 2.31, P17 2.32"}, "bader_charges_e": {"P2": -0.77, "Ga5": 0.8}, "gap_eV": {"r²SCAN+rVV10": 1.88, "HSE06-D3(BJ)": 2.34}, "band_edges_from_the_vacuum_eV": {"r²SCAN+rVV10": {"highest_filled": -5.79, "lowest_empty": -3.92}, "HSE06-D3(BJ)": {"highest_filled": -6.03, "lowest_empty": -3.69}}, "dipole_e_Å": -0.24}, {"state": "the leaving gas", "is": "a molecule of CH₄", "lengths_Å": {"C74–H73": 1.09}, "bonded_neighbours_Å": {"H73": "C74 1.09", "C74": "H73 1.09, H77 1.09, H75 1.09, H76 1.09"}, "bader_charges_e": {"H73": -0.03, "C74": 0.12}, "homo_lumo_gap_eV": {"r²SCAN+rVV10": 9.68, "HSE06-D3(BJ)": 10.15}}]}, "structures": {"about": "Positions in Å of the reacting groups and the atoms that hold them, with the vacuum along +z. The slab is periodic in its plane, so two bonded atoms may be printed a cell apart. The minima and saddles are r²SCAN+rVV10's.", "the path's start": "P2 3.81 1.25 15.00; P3 7.70 1.11 15.18; Ga4 1.79 2.27 14.55; Ga5 6.15 2.83 15.11; Ga14 3.82 -0.09 13.05; P17 5.81 4.01 13.08; H73 4.35 2.27 14.14; C74 5.66 3.70 16.80; H75 4.69 4.20 16.72; H76 5.63 2.94 17.58; H77 6.42 4.45 17.05", "the saddle": "P2 3.78 1.09 15.18; P3 7.70 1.08 15.17; Ga4 1.88 2.24 14.57; Ga5 5.96 2.53 14.79; Ga14 3.88 -0.03 13.09; P17 5.76 4.01 13.02; H73 4.61 2.41 15.87; C74 5.49 3.48 16.62; H75 4.56 4.05 16.76; H76 5.69 2.85 17.49; H77 6.29 4.23 16.52", "the path's end": "P2 3.84 1.13 15.16; P3 7.69 1.14 15.16; Ga4 1.92 2.27 14.56; Ga5 5.77 2.29 14.59; Ga14 3.84 -0.05 13.11; P17 5.77 4.02 13.04; H73 4.95 3.29 17.13; C74 5.84 3.88 17.32; H75 5.56 4.77 17.89; H76 6.58 3.29 17.86; H77 6.29 4.23 16.38"}, "notes_on_the_results": {"doubts": ["The path's start lies 0.70 eV above the surface before the step. No path up to it was converged, so a higher saddle may lie there."]}, "run_times": ["relaxations with the learned potential PET-MAD and D3(BJ) (77 atoms): 30 s on 8 vCPUs (AMD EPYC).", "search for the step's paths with the learned potential PET-MAD and D3(BJ) (77 atoms): 1,132 s on 16 vCPUs (AMD EPYC).", "r²SCAN+rVV10 relaxation in VASP, with the learned potential PET-MAD choosing the steps, 3 runs (72 to 77 atoms): 511 to 939 s each on 32 vCPUs (AMD EPYC, Intel Xeon).", "r²SCAN+rVV10 single point in VASP, after a rough start in RPBE, 7 runs (72 to 77 atoms): 375 to 1,402 s each on 32 vCPUs (AMD EPYC, Intel Xeon).", "r²SCAN+rVV10 search for saddles and their ends in VASP, with the learned potential PET-MAD choosing the steps (77 atoms): 9,154 s on 32 vCPUs (AMD EPYC).", "r²SCAN+rVV10 relaxation of a molecule in VASP, with the learned potential PET-MAD choosing the steps (5 atoms): 84 s on 8 vCPUs (Intel Xeon).", "r²SCAN+rVV10 single point of a molecule in VASP, after a rough start in RPBE (5 atoms): 81 s on 8 vCPUs (Intel Xeon).", "rev-vdW-DF2 single point of a molecule in VASP, after a rough start in RPBE (5 atoms): 36 s on 8 vCPUs (AMD EPYC).", "RPBE single point of a molecule in VASP, after a rough start in RPBE (5 atoms): 16 s on 8 vCPUs (Intel Xeon).", "HSE06-D3(BJ) single point of a molecule in VASP, after a rough start in RPBE (5 atoms): 27 s on 8 vCPUs (AMD EPYC).", "rev-vdW-DF2 single point in VASP, after a rough start in RPBE, 4 runs (72 to 77 atoms): 198 to 280 s each on 32 vCPUs (AMD EPYC, Intel Xeon).", "RPBE single point in VASP, after a rough start in RPBE, 4 runs (72 to 77 atoms): 159 to 263 s each on 32 vCPUs (AMD EPYC).", "HSE06-D3(BJ) single point in VASP, after a rough start in RPBE, 4 runs (72 to 77 atoms): 1,335 to 3,103 s each on 32 vCPUs (AMD EPYC, Intel Xeon).", "r²SCAN+rVV10 force constants by finite differences in VASP, 4 runs (72 to 77 atoms): 5,772 to 10,285 s each on 32 vCPUs (AMD EPYC).", "r²SCAN+rVV10 force constants by finite differences in VASP (5 atoms): 633 s on 8 vCPUs (AMD EPYC)."]}